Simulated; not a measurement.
{"formula": "Ca3Fe2O6", "space_group": "I4/mmm", "property": "magnetic ground state among collinear orders", "method": {"name": "r²SCAN+U (U = 2.5 eV on Fe)", "program": "dft", "known_error": "On oxides and halides with a U in our tests, it told rightly whether a magnet has a net moment or is an antiferromagnet in 158 of 184, missed measured ordered moments by 0.3 μB on average, and gave an order to 10 of 11 that really have none. Its competing phases and elements may have used one too. Put on one zero, their energies agreed within 0.13 meV per atom in nine of ten, but about one magnetic run in fifty ended in another state."}, "notes": ["The moments are spins alone, and a site's is that within a sphere whose radius is about 0.4 of its atom's shortest bond.", "A label such as O1 counts that element's sites, in the structure's order.", "In our tests on oxides, the gap in r²SCAN with a U missed measured ones by 0.5 eV on average, and was about as often too wide as too narrow."], "caution": "Some of these results are doubtful; see the notes after them.", "structure": {"cell": {"a": 3.819, "c": 18.809}, "sites": [["Ca", "2a", 0, 0, 0], ["Ca", "4e", 0, 0, 0.1806], ["Fe", "4e", 0, 0, 0.399], ["O", "4e", 0, 0, 0.2992], ["O", "8g", 0, 0.5, 0.0817]], "relaxed_in": "r²SCAN+U (U = 2.5 eV on Fe)", "starting_structure": "a calculated one from the Open Quantum Materials Database"}, "values": {"magnetic_order": "antiferromagnetic", "kind_of_order_is_decided_in_this_method": true, "net_moment_μB_per_formula_unit": 0.0, "site_moments_μB": {"Fe": [3.71, -3.71], "O1": [0.18, -0.18]}, "list_of_orders": [{"order": "the ground state's order (spins opposed in all of the Fe–Fe pairs at 3.80 Å, all at 3.85 Å and half at 6.20 Å)", "energy_meV_per_magnetic_atom": -229}, {"order": "spins opposed in none of the Fe–Fe pairs at 3.80 Å, all at 3.85 Å and half at 6.20 Å", "energy_meV_per_magnetic_atom": -224}, {"order": "spins opposed in all of the Fe–Fe pairs at 3.80 Å, half at 3.85 Å and half at 6.20 Å", "energy_meV_per_magnetic_atom": -135}, {"order": "spins opposed in none of the Fe–Fe pairs at 3.80 Å, half at 3.85 Å and half at 6.20 Å", "energy_meV_per_magnetic_atom": -127}, {"order": "parallel spins", "energy_meV_per_magnetic_atom": 0}]}, "ground_state": {"method": "r²SCAN+U", "program": "dft", "energy_above_hull_meV_per_atom": 43}, "notes_on_the_results": {"notes": ["By their coarse meshes of k-points, the list's energies can be several meV off.", "Spins are opposed in all of the Fe–Fe pairs at 3.80 Å and in all at 3.82 Å. The pairs that O bridges at over 140° are Fe–O–Fe at 3.82 Å (158°), all opposed.", "This is the lowest state found from nine collinear starts. The list's distances and energies, per Fe, are from rougher runs with fewer k-points, on the structure relaxed from parallel spins. With the two compared states relaxed and with the full k-points, this state lies 237 meV per Fe below parallel spins. The list leaves out further states, from −12.3 up. In the list, the state at 0 is a metal."]}}